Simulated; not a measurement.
{"material": "amorphous Ni₆₇Ca₁₆P₁₂W₅", "nominal_atomic_percent": {"Ca": 16.0, "Ni": 67.0, "P": 12.0, "W": 5.0}, "how_its_cells_were_made": "The learned potential PET-MAD-S 1.6 cooled 6 melts of about 100 atoms (starting temperature 1800 to 2100 K) at 19 to 23 K/ps, with its pressure corrected to DFT's, to 45% of their starting temperature, and then to 300 K in a few ps. VASP, in r²SCAN at one k-point, without spin, then relaxed each glass's atoms and volume at 0 K. So fast a quench leaves more disorder than a real glass has, and the composition may really crystallise or unmix.", "cell": "Number 2 of 6. One cell's values scatter about the glass's.", "atoms_in_the_cell": {"Ca": 16, "Ni": 67, "P": 12, "W": 5}, "structure": {"method": "A learned potential's quench, relaxed in r²SCAN by VASP.", "cubic_cell_side_angstrom": 11.27, "positions_angstrom": {"Ca": [[7.04, 0.84, 2.43], [3.4, 7.61, 6.35], [4.04, 4.71, 4.97], [5.16, 6.49, 1.85], [10.27, 11.18, 3.9], [6.07, 6.79, 9.45], [2.02, 8.79, 2.46], [4.85, 9.37, 0.17], [9.27, 3.37, 5.11], [7.36, 9.42, 5.03], [1.06, 4.45, 1.82], [8.55, 5.04, 2.2], [4.78, 1.25, 10.83], [4.14, 10.71, 5.38], [7.17, 3.63, 10.28], [0.24, 6.06, 4.69]], "Ni": [[1.95, 9.06, 10.96], [8.11, 5.02, 7.81], [6.18, 6.79, 6.44], [5.47, 7.65, 4.32], [6.73, 10.52, 9.59], [7.81, 9.97, 0.46], [2.37, 2.18, 9.33], [0.1, 10.32, 0.7], [7.94, 1.16, 8.74], [2.76, 10.78, 9.54], [1.87, 0.4, 3.69], [1.05, 3.74, 5.77], [1.58, 7.76, 9.04], [3.75, 0.91, 7.84], [6.27, 0.24, 7.3], [8.61, 0.76, 6.39], [1.07, 6.79, 0.08], [6.18, 9.0, 7.65], [5.39, 4.67, 7.64], [0.65, 1.5, 1.62], [10.69, 7.14, 1.9], [6.7, 5.61, 4.12], [2.04, 4.76, 9.77], [8.63, 7.38, 3.49], [4.04, 3.67, 1.9], [9.46, 9.27, 1.91], [8.16, 7.64, 7.47], [3.09, 3.52, 7.45], [9.72, 4.23, 9.51], [11.06, 1.47, 6.2], [3.76, 8.53, 8.95], [6.54, 3.18, 4.65], [0.5, 7.52, 6.97], [10.3, 0.68, 8.3], [9.5, 10.67, 10.13], [9.86, 3.32, 0.63], [10.22, 8.34, 8.46], [8.9, 6.46, 9.54], [9.62, 0.7, 1.0], [1.84, 9.57, 7.33], [0.29, 2.4, 3.95], [7.0, 2.7, 7.05], [3.59, 6.0, 8.51], [0.8, 9.07, 5.07], [9.66, 1.93, 10.13], [0.39, 3.26, 10.48], [1.59, 5.42, 7.38], [10.4, 5.14, 7.15], [4.06, 11.06, 2.47], [8.54, 6.22, 5.61], [2.51, 2.86, 3.85], [10.75, 10.18, 6.83], [9.81, 8.23, 5.76], [10.19, 5.66, 0.1], [4.75, 1.96, 3.54], [3.3, 6.91, 10.73], [8.17, 8.64, 9.78], [9.38, 2.8, 7.73], [0.43, 9.96, 9.31], [7.02, 8.65, 2.25], [2.29, 1.74, 5.92], [2.54, 2.77, 0.26], [8.4, 7.47, 0.65], [2.35, 0.02, 0.7], [1.34, 0.62, 7.89], [4.28, 3.85, 9.67], [4.73, 2.13, 6.01]], "P": [[1.29, 11.08, 5.74], [7.77, 0.76, 10.92], [5.13, 2.55, 8.16], [5.99, 3.91, 2.73], [2.97, 1.66, 2.1], [10.52, 8.43, 3.65], [6.9, 4.76, 6.1], [10.01, 2.32, 2.47], [6.66, 1.09, 5.28], [3.55, 4.86, 0.17], [5.1, 9.29, 3.01], [4.76, 10.39, 8.57]], "W": [[0.03, 6.01, 9.2], [0.51, 3.15, 8.02], [10.49, 8.3, 10.91], [0.6, 0.83, 10.38], [8.51, 10.07, 7.85]]}}, "density": {"method": "The volume that VASP's r²SCAN gave after the learned potential's quench.", "known_error": "Against 31 measured amorphous metals it was 3% high on average, and its root-mean-square error in a change was 9%.", "g_per_cm3": 6.8}, "resistivity": {"method": "Calculated by the Kubo–Greenwood formula, in r²SCAN without spin, by our plane-wave PAW DFT code, at 500 eV on a shifted 3×3×3 mesh. The formula's delta function is broadened to a half-width of 0.1 eV at 1/e of its height. The conductivity is averaged over the axes. The structure is VASP's relaxed one, with no thermal motion, so the temperature enters only by the Fermi function. Spin–orbit coupling, localisation beyond the cell, and a real sample's impurities, voids and surfaces are left out.", "known_error": "It narrowly missed our bar on 93 measured amorphous metals with under 40% of Mn, Fe and Co. It was about 10% low on average, and the root-mean-square error of the logarithm was 26% (32% among films), against 53% for one constant. By a split made afterwards, the 71 that are based on transition metals give 21% against 28%, with 83% of clearly different pairs in the right order, where our bar is 85%. All ten that measure over 300 µΩ cm came out at 0.4 to 0.7 of that. Only one of the 93 held nitrogen, and none was a boride or phosphide of an early transition metal.", "at_300_k_microohm_cm": 186.0, "at_other_broadenings_microohm_cm": {"0.05 eV": 191.0, "0.2 eV": 188.0, "0.4 eV": 190.0}, "notes_on_the_results": {"cautions": ["Among the checked alloys that were calculated at 100 to 200 µΩ cm, one constant did as well as this method (22%), so a small difference from another such alloy may not be real."]}}, "density_of_states": {"method": "Our sums over the same levels, in r²SCAN without spin, by our plane-wave PAW DFT code, each broadened by exp(−x²/s²) with s = 0.15 eV, and counting both spins.", "known_error": "It wasn't checked against measurements. A measured Sommerfeld coefficient is larger than the bare one, by the electrons' coupling to vibrations and spins.", "at_the_fermi_level_per_ev_and_atom": 0.76}, "run_times": ["r²SCAN ground state and Kubo–Greenwood sums in our DFT code (100 atoms): 266 s on 16 vCPUs (AMD EPYC)."]}